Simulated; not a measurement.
{"material": "Cd(0001) on HfSiO₄(100) (zircon structure)", "family": "metal films on oxides and halides", "design": {"metal": "Cd(0001)", "substrate": "HfSiO4(100)"}, "interface": "Cd(0001) on HfSiO₄(100) (zircon structure)", "metal_structure": "hcp", "model": "A clean film on a clean face, at 0 K. It is strained to a common cell with at least six of its atoms to a layer, and never to a smaller one or a multiple of that, even where the two lattices match, so it usually meets the face at many different sites. The work of adhesion is the work to part them, or twice the metal's surface energy if that is less. The contact angle follows from it by the Young–Dupré equation.", "method": "r²SCAN+rVV10 with PAW at 450 eV, in the DFT code. The learned potential PET-MAD searched for the face's reconstruction and the film's placing, and DFT relaxed the lowest that it found, with the ceramic's lower half held and the film's outer layers rigid. There is no dipole correction. Each material's crystal and surface energy, and an insulator's band edges, were calculated once beforehand, and aren't among this design's timed runs.", "check_against_measurements": {"summary": "The work of adhesion was compared with published wetting, mostly read at second hand (Harding 1970, Ogino 1973, Li 1992, Gladkikh 2015, and others). Nearly all is of liquid drops, whose works were divided by 0.78, the median ratio of the liquids' measured tensions to the calculated surface energies. On 46 pairs, changes were 0.73 J/m² off, against 0.84 for predicting none, but changes of substrate alone were no better than predicting none, and Fe, Co and Ni on silica came out about 1 J/m² too low. So the least change is supported only for a change of metal. A single contact angle, fitted to all pairs, does better, at 0.60. Pairs that reacted in the laboratory were left out, though some are allowed here, such as Ti on MgO. The angle was not scored, and the height and the barrier are unchecked. Three pairs that were found later, on Y₂O₃ and BaTiO₃, were missed by 0.4 to 0.6 J/m², and leave those figures nearly as they are. Only 16 of the listed crystals were compared, so the rest are unchecked, as are films of Sb, Bi and compounds.", "properties": {"work of adhesion": {"bar": "missed, with an error in a change of 0.73 J/m² where at most 0.45 was allowed, and 73% of signs right where 80% were needed", "least_change_taken_as_resolved": "0.8 J/m²"}}, "failed": {"a work of adhesion's change between two substrates": "an error in a change of 0.68 J/m², against a bar of 0.45 and 0.60 for predicting no change"}}, "work_of_adhesion_J_per_m2": 0.48, "work_to_part_J_per_m2": 0.48, "work_to_part_before_sides_relax_J_per_m2": 0.54, "work_to_part_by_PET_MAD_J_per_m2": 0.25, "given_back_as_sides_relax_J_per_m2": {"film": 0.01, "ceramic": 0.05}, "contact_angle_degrees": 87, "metal_surface_energy_J_per_m2": 0.46, "ceramic_surface_energy_mean_of_both_faces_J_per_m2": 1.37, "first_layer_above_highest_ceramic_atom_angstrom": 2.46, "first_layer_to_nearest_ceramic_atom": {"Cd–O": {"least_angstrom": 2.44, "mean_angstrom": 3.11, "film_atoms": 15, "film_atoms_near_the_least": 5, "near_means_within_angstrom": 0.35}, "Cd–Hf": {"least_angstrom": 3.73, "mean_angstrom": 4.11, "film_atoms": 15, "film_atoms_near_the_least": 7, "near_means_within_angstrom": 0.35}, "Cd–Si": {"least_angstrom": 3.61, "mean_angstrom": 4.02, "film_atoms": 15, "film_atoms_near_the_least": 8, "near_means_within_angstrom": 0.35}}, "in_the_top_angstrom_of_a_cell_of_the_bare_face": "2 O", "area_angstrom2": 117.5, "film_principal_strains": [0.0669, -0.0382], "angle_as_laid_between_film_shortest_in_plane_bond_and_face_shortest_repeat_degrees": 17.5, "k_mesh": [3, 2, 1], "electron_barrier_with_HSE06_edges_eV": 2.06, "ceramic_HSE06_gap_on_its_mesh_eV": 7.3, "barrier_range_over_the_middle_atoms_eV": 0.4, "barrier_definition": "The bulk's HSE06 conduction edge, lined up on the electrostatic potential at the slab's middle atoms, less the slab's r²SCAN+rVV10 Fermi level. The range is the span of those atoms' line-ups. That span is between single sites of a thin, relaxed slab, and isn't the mean's error. In 173 test designs the innermost atoms alone moved the mean by at most about 0.25 eV.", "bulk_HSE06_and_r2SCAN_edges_seconds_on_16_CPUs": 36, "structure_relaxed_by_PET_MAD": {"cell_angstrom": [[5.964, 6.567, 0.0], [-11.928, 6.567, 0.0], [0.0, 0.0, 31.287]], "elements": ["O", "O", "O", "O", "O", "O", "Hf", "Hf", "Hf", "Si", "Si", "Si", "O", "O", "O", "O", "O", "O", "Hf", "Hf", "Hf", "Si", "Si", "Si", "O", "O", "O", "O", "O", "O", "O", "O", "O", "O", "O", "O", "O", "O", "O", "O", "O", "O", "Hf", "Hf", "Hf", "Si", "Si", "Si", "O", "O", "O", "O", "O", "O", "Hf", "Hf", "Hf", "Si", "Si", "Si", "O", "O", "O", "O", "O", "O", "O", "O", "O", "O", "O", "O", "O", "O", "O", "O", "O", "O", "Hf", "Hf", "Hf", "O", "O", "O", "Si", "Si", "Si", "O", "O", "O", "Hf", "Hf", "Hf", "Si", "Si", "Si", "O", "O", "O", "O", "O", "O", "O", "O", "O", "O", "O", "O", "Cd", "Cd", "Cd", "Cd", "Cd", "Cd", "Cd", "Cd", "Cd", "Cd", "Cd", "Cd", "Cd", "Cd", "Cd", "Cd", "Cd", "Cd", "Cd", "Cd", "Cd", "Cd", "Cd", "Cd", "Cd", "Cd", "Cd", "Cd", "Cd", "Cd", "Cd", "Cd", "Cd", "Cd", "Cd", "Cd", "Cd", "Cd", "Cd", "Cd", "Cd", "Cd", "Cd", "Cd", "Cd", "Cd", "Cd", "Cd", "Cd", "Cd", "Cd", "Cd", "Cd", "Cd", "Cd", "Cd", "Cd", "Cd", "Cd", "Cd"], "positions_angstrom": [[-3.484, 8.208, 5.5], [-9.448, 8.208, 5.5], [2.48, 8.208, 5.5], [-8.445, 4.925, 5.5], [3.483, 4.925, 5.5], [-2.481, 4.925, 5.5], [-6.773, 4.925, 6.723], [-6.773, 11.491, 6.723], [-0.808, 4.925, 6.723], [-2.275, 8.208, 6.557], [-8.239, 8.208, 6.557], [-2.275, 1.642, 6.557], [-1.126, 9.391, 6.553], [-7.09, 9.391, 6.553], [-1.126, 2.825, 6.553], [-1.126, 7.025, 6.553], [-7.09, 7.025, 6.553], [4.838, 7.025, 6.553], [-5.156, 8.208, 6.723], [0.808, 1.642, 6.723], [0.808, 8.208, 6.723], [-3.69, 11.491, 6.557], [2.274, 4.925, 6.557], [-3.69, 4.925, 6.557], [-10.803, 6.108, 6.553], [1.126, 6.108, 6.553], [-4.838, 6.108, 6.553], [-4.839, 10.308, 6.553], [1.126, 3.742, 6.553], [-4.839, 3.742, 6.553], [-3.259, 8.208, 7.901], [-9.224, 8.208, 7.901], [2.705, 8.208, 7.901], [-8.669, 4.925, 7.901], [3.259, 4.925, 7.901], [-2.705, 4.925, 7.901], [-6.311, 4.925, 8.747], [-6.311, 11.492, 8.747], [-0.346, 4.925, 8.747], [-5.618, 8.208, 8.747], [0.346, 1.642, 8.747], [0.346, 8.208, 8.747], [-3.728, 8.208, 9.956], [-9.692, 8.208, 9.956], [2.237, 8.208, 9.956], [-5.218, 11.492, 9.956], [0.746, 4.925, 9.956], [-5.218, 4.925, 9.956], [-10.108, 6.139, 9.956], [1.82, 6.139, 9.956], [-4.144, 6.139, 9.956], [-4.144, 10.277, 9.956], [1.82, 3.711, 9.956], [-4.144, 3.711, 9.956], [-8.201, 4.925, 9.956], [3.728, 4.925, 9.956], [-2.236, 4.925, 9.956], [-0.745, 8.208, 9.956], [-6.71, 8.208, 9.956], [-0.745, 1.642, 9.956], [-1.82, 9.423, 9.956], [-7.784, 9.423, 9.956], [-1.82, 2.856, 9.956], [-1.82, 6.994, 9.956], [-7.784, 6.994, 9.956], [4.144, 6.994, 9.956], [-6.292, 4.927, 11.193], [-6.295, 11.494, 11.191], [-0.326, 4.928, 11.194], [-5.639, 8.209, 11.196], [0.332, 1.643, 11.19], [0.329, 8.213, 11.192], [-3.272, 8.212, 12.055], [-9.234, 8.213, 12.073], [2.689, 8.201, 12.062], [-8.655, 4.935, 12.065], [3.27, 4.92, 12.073], [-2.693, 4.929, 12.056], [-6.751, 4.924, 13.185], [-6.763, 11.491, 13.19], [-0.8, 4.932, 13.193], [-1.133, 9.404, 13.386], [-7.106, 9.399, 13.418], [-1.124, 2.835, 13.369], [-2.275, 8.212, 13.371], [-8.234, 8.2, 13.386], [-2.266, 1.65, 13.364], [-1.128, 7.028, 13.383], [-7.094, 7.012, 13.406], [4.836, 7.025, 13.387], [-5.158, 8.206, 13.195], [0.79, 1.645, 13.186], [0.788, 8.213, 13.184], [-3.701, 11.488, 13.367], [2.272, 4.935, 13.391], [-3.683, 4.924, 13.379], [-10.801, 6.114, 13.389], [1.134, 6.126, 13.406], [-4.83, 6.11, 13.396], [-4.842, 10.302, 13.378], [1.139, 3.739, 13.418], [-4.832, 3.737, 13.391], [-3.452, 8.212, 14.468], [-9.42, 8.173, 14.486], [2.526, 8.246, 14.477], [-8.494, 4.902, 14.48], [3.455, 4.971, 14.491], [-2.496, 4.919, 14.467], [-2.116, 7.835, 17.229], [-0.088, 9.973, 17.472], [-2.811, 10.982, 16.874], [-5.584, 11.85, 17.489], [-8.461, 12.541, 16.929], [-11.26, 13.43, 17.524], [1.817, 12.217, 17.404], [-0.926, 13.204, 17.522], [-3.662, 14.083, 16.869], [-6.521, 14.784, 17.481], [-9.281, 15.599, 16.858], [-4.832, 8.832, 17.529], [-1.689, 16.215, 17.5], [-4.54, 17.004, 17.506], [-7.364, 17.839, 17.376], [-0.586, 8.234, 20.203], [1.417, 10.41, 20.234], [-1.382, 11.3, 20.114], [-4.133, 12.202, 20.215], [-6.946, 13.062, 20.162], [-9.711, 13.937, 20.184], [3.398, 12.6, 20.186], [0.623, 13.495, 20.281], [-2.169, 14.377, 20.224], [-4.94, 15.239, 20.218], [-7.743, 16.106, 20.176], [-3.344, 9.124, 20.232], [-6.132, 10.023, 20.268], [-8.926, 10.889, 20.237], [-5.754, 18.311, 20.271], [-2.114, 7.851, 23.002], [-0.126, 10.04, 23.002], [-2.91, 10.915, 23.002], [-5.693, 11.791, 23.002], [-8.476, 12.666, 23.002], [-11.26, 13.542, 23.002], [1.862, 12.228, 23.002], [-0.922, 13.104, 23.002], [-3.705, 13.98, 23.002], [-6.488, 14.855, 23.002], [-9.271, 15.731, 23.002], [-4.898, 8.726, 23.002], [-1.717, 16.168, 23.002], [-4.5, 17.044, 23.002], [-7.283, 17.92, 23.002], [-0.524, 8.288, 25.787], [1.464, 10.477, 25.787], [-1.319, 11.353, 25.787], [-4.102, 12.228, 25.787], [-6.886, 13.104, 25.787], [-9.669, 13.98, 25.787], [3.452, 12.666, 25.787], [0.669, 13.542, 25.787], [-2.114, 14.417, 25.787], [-4.898, 15.293, 25.787], [-7.681, 16.168, 25.787], [-3.307, 9.164, 25.787], [-6.091, 10.04, 25.787], [-8.874, 10.915, 25.787], [-5.693, 18.357, 25.787]]}, "structure_relaxed_by_DFT": {"cell_angstrom": [[5.964, 6.567, 0.0], [-11.928, 6.567, 0.0], [0.0, 0.0, 31.287]], "elements": ["O", "O", "O", "O", "O", "O", "Hf", "Hf", "Hf", "Si", "Si", "Si", "O", "O", "O", "O", "O", "O", "Hf", "Hf", "Hf", "Si", "Si", "Si", "O", "O", "O", "O", "O", "O", "O", "O", "O", "O", "O", "O", "O", "O", "O", "O", "O", "O", "Hf", "Hf", "Hf", "Si", "Si", "Si", "O", "O", "O", "O", "O", "O", "Hf", "Hf", "Hf", "Si", "Si", "Si", "O", "O", "O", "O", "O", "O", "O", "O", "O", "O", "O", "O", "O", "O", "O", "O", "O", "O", "Hf", "Hf", "Hf", "O", "O", "O", "Si", "Si", "Si", "O", "O", "O", "Hf", "Hf", "Hf", "Si", "Si", "Si", "O", "O", "O", "O", "O", "O", "O", "O", "O", "O", "O", "O", "Cd", "Cd", "Cd", "Cd", "Cd", "Cd", "Cd", "Cd", "Cd", "Cd", "Cd", "Cd", "Cd", "Cd", "Cd", "Cd", "Cd", "Cd", "Cd", "Cd", "Cd", "Cd", "Cd", "Cd", "Cd", "Cd", "Cd", "Cd", "Cd", "Cd", "Cd", "Cd", "Cd", "Cd", "Cd", "Cd", "Cd", "Cd", "Cd", "Cd", "Cd", "Cd", "Cd", "Cd", "Cd", "Cd", "Cd", "Cd", "Cd", "Cd", "Cd", "Cd", "Cd", "Cd", "Cd", "Cd", "Cd", "Cd", "Cd", "Cd"], "positions_angstrom": [[-3.484, 8.208, 5.5], [-9.448, 8.208, 5.5], [2.48, 8.208, 5.5], [-8.445, 4.925, 5.5], [3.483, 4.925, 5.5], [-2.481, 4.925, 5.5], [-6.773, 4.925, 6.723], [-6.773, 11.491, 6.723], [-0.808, 4.925, 6.723], [-2.275, 8.208, 6.557], [-8.239, 8.208, 6.557], [-2.275, 1.642, 6.557], [-1.126, 9.391, 6.553], [-7.09, 9.391, 6.553], [-1.126, 2.825, 6.553], [-1.126, 7.025, 6.553], [-7.09, 7.025, 6.553], [4.838, 7.025, 6.553], [-5.156, 8.208, 6.723], [0.808, 1.642, 6.723], [0.808, 8.208, 6.723], [-3.69, 11.491, 6.557], [2.274, 4.925, 6.557], [-3.69, 4.925, 6.557], [-10.803, 6.108, 6.553], [1.126, 6.108, 6.553], [-4.838, 6.108, 6.553], [-4.839, 10.308, 6.553], [1.126, 3.742, 6.553], [-4.839, 3.742, 6.553], [-3.259, 8.208, 7.901], [-9.224, 8.208, 7.901], [2.705, 8.208, 7.901], [-8.669, 4.925, 7.901], [3.259, 4.925, 7.901], [-2.705, 4.925, 7.901], [-6.311, 4.925, 8.747], [-6.311, 11.492, 8.747], [-0.346, 4.925, 8.747], [-5.618, 8.208, 8.747], [0.346, 1.642, 8.747], [0.346, 8.208, 8.747], [-3.728, 8.208, 9.956], [-9.692, 8.208, 9.956], [2.237, 8.208, 9.956], [-5.218, 11.492, 9.956], [0.746, 4.925, 9.956], [-5.218, 4.925, 9.956], [-10.108, 6.139, 9.956], [1.82, 6.139, 9.956], [-4.144, 6.139, 9.956], [-4.144, 10.277, 9.956], [1.82, 3.711, 9.956], [-4.144, 3.711, 9.956], [-8.201, 4.925, 9.956], [3.728, 4.925, 9.956], [-2.236, 4.925, 9.956], [-0.745, 8.208, 9.956], [-6.71, 8.208, 9.956], [-0.745, 1.642, 9.956], [-1.82, 9.423, 9.956], [-7.784, 9.423, 9.956], [-1.82, 2.856, 9.956], [-1.82, 6.994, 9.956], [-7.784, 6.994, 9.956], [4.144, 6.994, 9.956], [-6.303, 4.927, 11.172], [-6.305, 11.493, 11.17], [-0.339, 4.926, 11.17], [-5.626, 8.207, 11.173], [0.342, 1.644, 11.169], [0.342, 8.211, 11.168], [-3.275, 8.212, 12.001], [-9.238, 8.217, 12.01], [2.686, 8.207, 12.004], [-8.649, 4.933, 12.005], [3.276, 4.92, 12.01], [-2.688, 4.933, 12.004], [-6.74, 4.927, 13.205], [-6.75, 11.498, 13.215], [-0.78, 4.935, 13.203], [-1.13, 9.406, 13.298], [-7.104, 9.404, 13.33], [-1.129, 2.844, 13.289], [-2.261, 8.215, 13.301], [-8.224, 8.206, 13.311], [-2.259, 1.656, 13.301], [-1.131, 7.025, 13.3], [-7.096, 7.014, 13.316], [4.829, 7.027, 13.3], [-5.173, 8.21, 13.212], [0.78, 1.646, 13.209], [0.783, 8.218, 13.201], [-3.707, 11.491, 13.297], [2.266, 4.938, 13.314], [-3.691, 4.929, 13.314], [-10.796, 6.12, 13.301], [1.138, 6.13, 13.309], [-4.824, 6.119, 13.32], [-4.832, 10.299, 13.296], [1.142, 3.741, 13.329], [-4.826, 3.74, 13.305], [-3.43, 8.216, 14.404], [-9.403, 8.184, 14.409], [2.531, 8.249, 14.404], [-8.499, 4.908, 14.402], [3.438, 4.971, 14.416], [-2.507, 4.924, 14.403], [-2.13, 7.897, 16.944], [-0.083, 10.046, 16.876], [-2.853, 10.974, 16.771], [-5.642, 11.837, 16.833], [-8.463, 12.66, 16.771], [-11.288, 13.52, 16.924], [1.844, 12.259, 16.995], [-0.894, 13.196, 16.965], [-3.65, 14.036, 16.748], [-6.452, 14.858, 16.834], [-9.245, 15.682, 16.78], [-4.897, 8.818, 16.922], [-1.712, 16.248, 16.991], [-4.524, 17.061, 16.965], [-7.32, 17.928, 16.887], [-0.544, 8.199, 19.656], [1.443, 10.367, 19.634], [-1.334, 11.267, 19.598], [-4.113, 12.158, 19.59], [-6.898, 13.028, 19.572], [-9.685, 13.89, 19.596], [3.43, 12.572, 19.642], [0.645, 13.465, 19.682], [-2.137, 14.356, 19.638], [-4.916, 15.21, 19.608], [-7.7, 16.073, 19.579], [-3.327, 9.088, 19.624], [-6.102, 9.982, 19.666], [-8.895, 10.866, 19.66], [-5.722, 18.274, 19.672], [-2.124, 7.808, 22.339], [-0.136, 9.997, 22.339], [-2.919, 10.873, 22.339], [-5.702, 11.748, 22.339], [-8.486, 12.624, 22.339], [-11.269, 13.5, 22.339], [1.852, 12.186, 22.339], [-0.931, 13.062, 22.339], [-3.714, 13.937, 22.339], [-6.497, 14.813, 22.339], [-9.281, 15.688, 22.339], [-4.907, 8.684, 22.339], [-1.726, 16.126, 22.339], [-4.509, 17.002, 22.339], [-7.293, 17.877, 22.339], [-0.533, 8.246, 25.124], [1.455, 10.435, 25.124], [-1.329, 11.311, 25.124], [-4.112, 12.186, 25.124], [-6.895, 13.062, 25.124], [-9.678, 13.937, 25.124], [3.443, 12.624, 25.124], [0.66, 13.5, 25.124], [-2.124, 14.375, 25.124], [-4.907, 15.251, 25.124], [-7.69, 16.126, 25.124], [-3.317, 9.122, 25.124], [-6.1, 9.997, 25.124], [-8.883, 10.873, 25.124], [-5.702, 18.315, 25.124]]}, "run_times": ["search of a film's placings with PET-MAD (168 atoms): 88 s on 16 vCPUs (AMD EPYC).", "r²SCAN+rVV10 relaxation of a slab, 5 runs (60 to 168 atoms): 67 to 2,087 s each on 16 vCPUs (AMD EPYC, Intel Xeon).", "r²SCAN+rVV10 levels of a slab (168 atoms): 219 s on 16 vCPUs (AMD EPYC)."]}